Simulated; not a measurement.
{"formula": "LiErP4O12", "space_group": "C2/c", "property": "dielectric response", "method": {"name": "r²SCAN perturbation theory, at 0 K", "program": "our DFT code", "known_error": "In our tests against measurements, in r²SCAN, electronic permittivities of main-group and closed-shell compounds were typically 4% too high (65 crystals), and static ones under 20 were 4% off (85, mostly measured at room temperature); in oxides with 4f in the core, three electronic ones were within 7% and four static ones under 30 were 1 to 22% off."}, "notes": ["The indices and the reflectance, at normal incidence, hold well below the gap and above the vibrations, and the polarisability is by Clausius and Mossotti's relation. A single permittivity is a mean over directions, and the single index and the reflectance follow from the mean electronic permittivity. The principal indices are listed lowest first, and the birefringence is their spread.", "Tensors have x along a and y in the plane of a and b, and a Born tensor is that of the atom at its site's listed position, with a row for each direction of the field. An element's sites are numbered in the structure's order.", "The listed frequencies are harmonic, at Γ and transverse, with each degenerate set given once. Stability away from Γ wasn't calculated.", "The remaining notes are on the crystal's structure and ground state.", "Er is calculated as trivalent, with its 4f electrons held in the core, so their moment and levels are left out. Its PAW file is pslibrary's, regenerated with an added f projector that was set by agreement with VASP.", "The gap in r²SCAN is usually too narrow, but the 4f levels that are left out, above all Pr's and Tb's, can really lie inside a wide gap, and make the real one narrower still."], "caution": "The crystal's structure or ground state is in some doubt; see the notes after the results.", "structure": {"cell": {"a": 16.163, "b": 7.006, "c": 9.51, "beta": 125.93}, "sites": [["Li", "4e", 0, 0.2075, 0.25], ["Er", "4e", 0, 0.7039, 0.25], ["P", "8f", 0.1368, 0.051, 0.6155], ["P", "8f", 0.1453, 0.352, 0.1933], ["O", "8f", 0.0645, 0.0023, 0.4265], ["O", "8f", 0.0687, 0.4198, 0.2215], ["O", "8f", 0.1122, 0.2156, 0.6838], ["O", "8f", 0.1274, 0.3831, 0.0229], ["O", "8f", 0.1554, 0.1274, 0.2341], ["O", "8f", 0.2454, 0.076, 0.6494]], "relaxed_in": "r²SCAN", "starting_structure": "a calculated one from the Materials Project"}, "values": {"static_permittivity": 6.3, "electronic_permittivity": 2.61, "ionic_permittivity": 3.69, "refractive_index": 1.62, "principal_refractive_indices": [1.604, 1.616, 1.627], "birefringence": 0.022, "reflectance_below_the_gap": 0.055, "electronic_polarisability_Å3_per_formula_unit": 18.2, "static_permittivity_tensor": [[6.4, 0, 0.25], [0, 6.6, 0], [0.25, 0, 5.91]], "electronic_permittivity_tensor": [[2.63, 0, 0.03], [0, 2.61, 0], [0.03, 0, 2.59]], "born_charges_e": [{"site": "Li", "mean": 1.1, "tensor": [[1.15, 0, -0.1], [0, 1.08, 0], [-0.12, 0, 1.06]]}, {"site": "Er", "mean": 4.03, "tensor": [[3.93, 0, -0.41], [0, 3.82, 0], [-0.21, 0, 4.33]]}, {"site": "P1", "mean": 3.61, "tensor": [[3.78, -0.27, 0.13], [0.37, 3.73, -0.13], [0.74, 0.28, 3.33]]}, {"site": "P2", "mean": 3.66, "tensor": [[3.67, 0.08, 0.69], [-0.18, 3.84, 0.25], [-0.06, 0.26, 3.47]]}, {"site": "O1", "mean": -1.56, "tensor": [[-1.11, -0.01, -0.12], [-0.04, -1.41, -0.27], [-0.13, -0.4, -2.15]]}, {"site": "O2", "mean": -1.62, "tensor": [[-2.14, 0.48, 0.18], [0.6, -1.69, -0.14], [0.25, -0.12, -1.04]]}, {"site": "O3", "mean": -1.6, "tensor": [[-1.98, 0.63, 0.31], [0.56, -1.7, -0.34], [0.16, -0.29, -1.12]]}, {"site": "O4", "mean": -1.57, "tensor": [[-1.11, -0.05, 0.02], [-0.04, -1.13, -0.1], [0.18, -0.12, -2.45]]}, {"site": "O5", "mean": -1.71, "tensor": [[-1.02, 0.13, 0.06], [0.24, -3.0, -0.4], [0.05, -0.28, -1.13]]}, {"site": "O6", "mean": -1.78, "tensor": [[-2.62, -0.37, -1.03], [-0.62, -1.1, -0.44], [-1.02, -0.34, -1.61]]}], "infrared_active_frequencies_cm-1": [101, 127, 134, 144, 150, 161, 172, 175, 189, 204, 206, 232, 279, 291, 307, 327, 336, 339, 346, 359, 388, 388, 395, 426, 433, 453, 461, 474, 499, 505, 509, 542, 576, 595, 597, 682, 724, 755, 809, 918, 1002, 1038, 1071, 1079, 1107, 1123, 1162, 1221, 1245, 1248, 1327], "permittivity_that_each_adds": [0.08, 0.36, 0.27, 0.18, 0.03, 0.46, 0.05, 0.14, 0.0, 0.01, 0.01, 0.0, 0.11, 0.0, 0.13, 0.0, 0.16, 0.01, 0.07, 0.01, 0.08, 0.01, 0.07, 0.09, 0.06, 0.06, 0.01, 0.01, 0.14, 0.01, 0.37, 0.04, 0.03, 0.0, 0.0, 0.0, 0.02, 0.03, 0.01, 0.14, 0.02, 0.2, 0.0, 0.03, 0.01, 0.02, 0.0, 0.01, 0.11, 0.03, 0.0], "other_optical_frequencies_cm-1": [72, 77, 96, 112, 120, 125, 126, 136, 152, 163, 185, 198, 203, 220, 229, 263, 288, 311, 316, 320, 340, 359, 387, 387, 402, 403, 416, 436, 445, 449, 478, 505, 524, 525, 567, 579, 590, 598, 698, 720, 772, 797, 918, 1006, 1052, 1072, 1088, 1102, 1130, 1181, 1218, 1227, 1249, 1261], "highest_polar_longitudinal_frequency_cm-1": 1340}, "ground_state": {"method": "r²SCAN", "program": "our DFT code", "energy_above_hull_meV_per_atom": 0, "magnetic_order_without_4f_moments": "none"}, "notes_on_the_results": {"notes": ["Of the 3.69 that the ions add to the mean permittivity, 0.46 comes from the vibration at 161 cm⁻¹ (kinetic energy 50% Er, 31% O and 17% P), 0.37 from that at 509 cm⁻¹ (58% O, 26% P and 15% Li) and 0.36 from that at 127 cm⁻¹ (42% Er, 40% O and 18% P). The polar vibrations' mean frequency, weighted by what each adds and taken over inverse squares, is 211 cm⁻¹. That leaves out those under 127 cm⁻¹, which together add only 0.08.", "The lowest optical vibration's kinetic energy is 64% Er, 25% O and 10% P, and the highest one's 57% O and 43% P.", "The structure's symmetry forbids piezoelectricity.", "The remaining notes are on the crystal's structure and ground state.", "Learned potentials relaxed some other structures of this formula and put them higher, and DFT didn't calculate them, so one may still be lower."]}, "run_times": {"this_property": ["Our DFT code, r²SCAN DFPT Γ-point phonons, permittivity and Born charges with their ground state (36 atoms, 24 k-points): 23 min on 16 vCPUs (Intel Xeon)."]}}